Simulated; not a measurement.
{"material": "amorphous Ga₂₃Sb₇Te₇₀", "nominal_atomic_percent": {"Ga": 23.0, "Sb": 7.0, "Te": 70.0}, "how_its_cells_were_made": "A learned potential (a NEP) cooled 6 melts of about 100 atoms (starting temperature 1200 K) at 0.7 K/ps, under 0.3 GPa, and another, PET-MAD, annealed them. VASP, in r²SCAN+rVV10 without spin, then relaxed each glass's atoms and volume at 0 K. The melts were cooled under a load, which was chosen to bring six trial glasses near their measured densities. So fast a quench leaves more disorder than a real glass has, and the composition may really crystallise or unmix.", "cell": "Number 2 of 6. One cell's values scatter about the glass's.", "atoms_in_the_cell": {"Ga": 23, "Sb": 7, "Te": 70}, "structure": {"method": "A learned potential's quench, last relaxed in r²SCAN+rVV10 by our DFT code.", "cubic_cell_side_angstrom": 14.968, "positions_angstrom": {"Ga": [[14.29, 12.8, 13.13], [2.98, 11.84, 11.08], [6.88, 1.27, 10.52], [2.55, 8.91, 3.35], [11.36, 5.56, 9.96], [13.58, 7.28, 8.17], [8.08, 10.35, 5.53], [8.4, 7.93, 12.17], [6.25, 10.92, 13.79], [10.31, 9.39, 8.82], [13.17, 10.7, 0.85], [6.35, 7.07, 4.56], [1.85, 2.92, 13.61], [11.45, 1.95, 4.97], [7.98, 14.53, 13.67], [4.62, 10.94, 7.8], [8.11, 12.14, 1.89], [12.21, 12.52, 8.38], [0.48, 3.44, 5.2], [1.72, 3.97, 2.21], [13.9, 0.64, 7.46], [2.48, 8.27, 9.46], [13.2, 3.25, 12.65]], "Sb": [[6.9, 13.76, 5.15], [4.98, 5.53, 11.09], [8.67, 4.28, 13.39], [2.03, 13.81, 7.29], [0.94, 5.06, 9.75], [2.39, 10.54, 14.9], [9.55, 8.08, 1.01]], "Te": [[11.43, 11.13, 10.43], [9.96, 13.17, 0.22], [10.88, 10.51, 14.39], [8.43, 11.04, 8.03], [3.63, 4.5, 8.76], [13.28, 11.28, 6.35], [1.12, 7.23, 7.44], [13.77, 10.33, 12.2], [1.81, 13.48, 12.68], [7.12, 1.15, 7.86], [8.69, 14.54, 11.22], [6.31, 14.1, 2.37], [9.27, 4.73, 6.54], [5.25, 3.4, 4.94], [13.1, 3.98, 4.23], [11.85, 14.92, 3.42], [10.63, 7.25, 13.45], [0.47, 2.57, 11.42], [3.57, 8.22, 1.06], [6.79, 9.97, 1.24], [4.34, 1.11, 11.2], [4.17, 8.25, 5.33], [10.99, 3.31, 11.28], [0.91, 2.37, 7.48], [4.42, 3.3, 12.89], [8.67, 5.3, 1.89], [13.33, 5.28, 14.35], [7.96, 10.46, 11.92], [9.15, 7.13, 9.65], [0.24, 7.58, 3.8], [8.71, 8.08, 4.51], [5.55, 11.15, 5.27], [3.86, 12.61, 1.62], [12.86, 1.28, 14.35], [11.36, 3.24, 0.81], [7.46, 1.95, 14.77], [9.07, 2.92, 4.38], [14.87, 2.15, 2.79], [3.8, 14.69, 5.25], [14.9, 9.02, 14.57], [6.46, 5.23, 6.63], [2.18, 6.82, 11.65], [9.69, 1.07, 1.86], [12.04, 7.3, 2.16], [12.72, 14.58, 11.87], [10.14, 13.94, 7.62], [4.52, 1.78, 7.31], [3.86, 2.59, 1.74], [2.18, 0.91, 0.3], [1.99, 11.49, 3.49], [11.45, 1.55, 7.6], [2.06, 5.43, 4.39], [14.21, 13.9, 9.48], [14.18, 13.06, 0.76], [5.02, 8.69, 9.07], [7.51, 3.86, 10.72], [13.36, 7.04, 10.76], [2.04, 10.96, 6.96], [1.17, 5.19, 14.89], [3.99, 9.85, 12.66], [14.65, 13.99, 5.54], [11.89, 8.75, 6.81], [1.05, 10.54, 9.7], [12.72, 9.74, 3.24], [5.97, 5.52, 2.45], [5.57, 13.44, 13.91], [4.69, 12.98, 9.46], [12.44, 4.93, 7.63], [6.64, 6.54, 13.59], [9.34, 12.25, 4.22]]}}, "density": {"method": "The volume that VASP's r²SCAN+rVV10 gave after the learned potential's quench.", "known_error": "It was about 4% under the measured density in 32 chalcogenide glasses and films.", "g_per_cm3": 5.64}, "thermal_conductivity": {"method": "Calculated by the harmonic theory of Allen and Feldman, in r²SCAN+rVV10 without spin, by our plane-wave PAW DFT code. That relaxed the cell's atoms again at its volume, to 0.003 eV/Å, and found its force constants by perturbation theory, at 420 eV and Γ. They were interpolated to 4×4×4 wavevectors. The long-ranged forces of the Born charges are left out in this cell, where the filled and empty levels at that k-point, which may be a defect's, lie within 0.5 eV, and the levels there are smeared by 0.05 eV. A mode's diffusivity sums its couplings to the others by the heat flux, and we gave that sum's delta function a Gaussian's standard deviation of 0.3 meV, which is four spacings of the lower half of the modes. The modes have Bose–Einstein statistics, and the structure is frozen at every temperature. Anharmonicity, the long free paths of sound waves, any electrons' heat and a film's interfaces are left out.", "known_error": "It usually reads low, and it failed its check on changes. For about 35 chalcogenide glasses and films at room temperature, it gave a median of about 0.75 of the measured value, and 0.6 to 1.15 for eight in ten. Most bulk selenides read about 0.7, as did Ge₂Sb₂Te₅, the best-measured film, while one laboratory's films and two Te-rich glasses mostly read high. It followed the changes among bulk Ge–Ga–Se glasses, but among like tellurides it did worse than assuming none. Other temperatures are unchecked, and many such glasses soften or crystallise below 600 K.", "at_300_k_w_per_m_k": 0.14, "along_x_y_and_z_at_300_k_w_per_m_k": [0.135, 0.144, 0.14], "by_temperature_w_per_m_k": {"100 K": 0.131, "150 K": 0.136, "200 K": 0.138, "250 K": 0.139, "300 K": 0.14, "400 K": 0.14, "500 K": 0.14, "600 K": 0.141}}, "run_times": ["r²SCAN+rVV10 relaxation, perturbation theory and Allen–Feldman sums in our DFT code (100 atoms): 5,372 s on 16 vCPUs (AMD EPYC)."]}